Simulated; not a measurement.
{"formula": "MgFeRhO4", "space_group": "P4_122", "property": "magnetic ordering temperature, exchange couplings and magnons", "method": {"name": "r²SCAN+U (U = 2.5 eV on Fe) fit to collinear orders' energies, with a classical Monte Carlo", "program": "The DFT code and UppASD 6.0.2", "known_error": "On oxides and fluorides with a U it was mostly too low, and came within a quarter of the measured ordering temperature for 7 of 9 in our first test but only 1 of 11 in a second, where it gave 0.1 to 2 times the measured one, and it was far too high for a ferromagnetic iodide."}, "notes": ["The couplings are from the energies of collinear orders, with the relaxed crystal held. 21 runs were made, in cells of up to 56 atoms. The k-meshes have 16 to 36 points.", "The magnons are from linear spin-wave theory without anisotropy.", "The Curie–Weiss temperature is much rougher than an ordering temperature, and can have the wrong sign where couplings compete.", "A coupling's neighbours are the number of such pairs that an atom of its first site has, on average.", "With the same couplings, quantum spins S would have mean-field and Curie–Weiss temperatures (S + 1)/S times as large as these classical ones.", "With a U the couplings and magnons may still be too strong. Classical spins order too low, which can hide that in the temperature.", "The remaining notes are on the crystal's structure and ground state.", "In our tests on oxides, the gap in r²SCAN with a U missed measured ones by 0.5 eV on average, and was about as often too wide as too narrow.", "r²SCAN+U can choose the wrong magnetic order, or give one to a crystal that really has none."], "caution": "Some of these results are doubtful; see the notes after them.", "structure": {"cell": {"a": 5.952, "c": 8.44}, "sites": [["Mg", "4a", 0, 0.2451, 0], ["Fe", "4c", 0.2516, 0.2516, 0.375], ["Rh", "4b", 0.5, 0.2453, 0], ["O", "8d", 0.0089, 0.2531, 0.7544], ["O", "8d", 0.2523, 0.4859, 0.9916]], "relaxed_in": "r²SCAN+U (U = 2.5 eV on Fe)", "starting_structure": "a calculated one from the Open Quantum Materials Database"}, "values": {"neel_temperature_K": 50, "mean_field_temperature_K": 71, "curie_weiss_temperature_K": -71, "model_keeps_the_order": true, "magnon_bandwidth_meV": 9.7, "fastest_magnon_speed_km_per_s": 2.7, "mean_spins_with_what_they_induce_μB": {"Fe": 5.0}, "chief_couplings": [{"pair": "Fe–Fe", "distance_Å": 3.63, "neighbours": 2, "spins": "opposed", "J_meV": -4.4}, {"pair": "Fe–Fe", "distance_Å": 3.66, "neighbours": 2, "spins": "opposed", "J_meV": -2.3}, {"pair": "Fe–Fe", "distance_Å": 5.95, "neighbours": 4, "spins": "parallel", "J_meV": 0.47}, {"pair": "Fe–Fe", "distance_Å": 5.95, "neighbours": 2, "spins": "parallel", "J_meV": -0.3}, {"pair": "Fe–Fe", "distance_Å": 5.95, "neighbours": 4, "spins": "parallel", "J_meV": 0.28}, {"pair": "Fe–Fe", "distance_Å": 5.98, "neighbours": 2, "spins": "parallel", "J_meV": -1.2}, {"pair": "Fe–Fe", "distance_Å": 6.98, "neighbours": 4, "spins": "opposed", "J_meV": -0.9}, {"pair": "Fe–Fe", "distance_Å": 6.98, "neighbours": 2, "spins": "opposed", "J_meV": -0.63}]}, "ground_state": {"method": "r²SCAN+U", "program": "dft", "energy_above_hull_meV_per_atom": 0, "magnetic_order": "antiferromagnetic"}, "notes_on_the_results": {"notes": ["They are fitted to E = −Σ J e·e over pairs of unit vectors, so a positive J favours parallel spins. There are 10 couplings, out to 7.0 Å, which take in those of longer bonds. Of the couplings, 2 are too small to tell from none, and taken as none. The fit misses the energies by 0.22 meV per spin, where those energies span 19 meV per spin. With only 7 of the couplings it misses by 0.58, so the others may be standing in for something else, and the results are rough.", "All of one atom's couplings add up to: Fe +18.3 meV. In such a sum each counts as positive where it favours this order. In the model, parallel spins lie 18 meV per spin above this order, with the structure held.", "In the model this order is stable against every small turn, so no spiral, canting or other order lies lower."]}, "run_times": {"this_property": ["r²SCAN+U single point, 2 runs (28 atoms, 36 k-points, spin-polarised): 29 to 41 s each on 4 vCPUs (AMD EPYC).", "r²SCAN+U single point, 19 runs (spin-polarised): from 16 s (28 atoms, 36 k-points) to 36 s (56 atoms, 3×3×3 k-mesh) on 16 vCPUs (AMD EPYC), summing to 8.2 min.", "UppASD, classical Heisenberg Monte Carlo temperature scan with the model's ground state and spin waves (4 spins and 44 couplings per cell, supercells of some thousands of spins): 16 s on 16 vCPUs (Intel Xeon).", "Together these used 2.3 vCPU-hours."]}}